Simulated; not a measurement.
{"formula": "Ti5Fe4Sb4", "space_group": "R3m", "property": "band gap", "method": {"name": "HSE06, without phonons or spin–orbit coupling", "program": "dft", "known_error": "In our tests HSE06 closed several narrow gaps, of up to 0.3 eV, and an optical one of 0.75 eV. A zero can also be false where the real crystal has a lower symmetry."}, "notes": ["The run keeps the crystal's symmetry, so it could miss a gap that needs orbitals or charges to order.", "The remaining notes are on the crystal's structure and ground state.", "r²SCAN puts the magnetic metals Cr, Fe and Co too low in energy beside many of their compounds, so one that has been made can seem unstable, most of all where that element is among its competing phases.", "r²SCAN can give a metal moments that are too large, or that the real one lacks, and can choose the wrong order."], "caution": "Some of these results are doubtful; see the notes after them.", "structure": {"cell": {"a": 4.27, "c": 41.728}, "sites": [["Ti", "3a", 0, 0, 0], ["Ti", "3a", 0, 0, 0.0675], ["Ti", "3a", 0, 0, 0.2556], ["Ti", "3a", 0, 0, 0.5063], ["Ti", "3a", 0, 0, 0.7587], ["Fe", "3a", 0, 0, 0.1931], ["Fe", "3a", 0, 0, 0.4391], ["Fe", "3a", 0, 0, 0.6923], ["Fe", "3a", 0, 0, 0.9422], ["Sb", "3a", 0, 0, 0.133], ["Sb", "3a", 0, 0, 0.3725], ["Sb", "3a", 0, 0, 0.6289], ["Sb", "3a", 0, 0, 0.8804]], "relaxed_in": "r²SCAN", "starting_structure": "a calculated one from the Materials Project"}, "values": {"band_gap_eV": 0.0}, "ground_state": {"method": "r²SCAN", "program": "dft", "energy_above_hull_meV_per_atom": 102, "band_gap_eV": 0.0, "band_gap_with_spin_orbit_eV": 0.0, "magnetic_order": "antiferromagnetic"}, "notes_on_the_results": {"notes": ["The moments change markedly in HSE06: one on Fe is 2.21 μB, against 0.44 μB in r²SCAN.", "In a metal a hybrid usually overstates the moments of d electrons, so the larger moment needn't be the right one."]}, "run_times": {"this_property": ["HSE06 single point with band energies (26 atoms, 49 k-points, bands at 8 k-points, spin-polarised): 4.9 min on 32 vCPUs (AMD EPYC).", "HSE06 single point (26 atoms, 49 k-points, spin-polarised): 3.8 min on 16 vCPUs (Intel Xeon 6975P-C).", "Together these used 3.6 vCPU-hours."]}}